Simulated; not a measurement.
{"material": "Al0.83Sc0.17N with In on 4.17% of the cation sites, stress-free", "series": ["Wurtzites with 2 In on cation sites, in a cell of 48 formula units, stress-free: the host changes", "Al0.83Sc0.17N with 2 X on cation sites, in a cell of 48 formula units, stress-free: the element X changes", "Al0.83Sc0.17N with n In on cation sites, in a cell of 48 formula units, stress-free: the number n changes"], "method": "Plane-wave PAW DFT in our DFT code, with static nuclei, in a neutral periodic cell of 48 formula units, Al38Sc8In2N48. Structures were searched with the learned potential PET-MAD, which also proposed the steps, and relaxed on r²SCAN+rVV10's forces at the k-point (¼, ¼, ¼). Values in r²SCAN, PBEsol and LDA are each relaxed again in that functional, on its own lattice, and HSE06's are single points on the r²SCAN+rVV10 structures. Energies, gaps and charges are taken on four k-points that include Γ, after a search for lower electronic states, which also tries spin in the main method, and in the others if the gap is narrow. A gap is between the last filled and the first empty level there, a defect's included. The smooth cutoff is centred at 570 eV, or 510 eV in HSE06. The cell's size and c/a are free, and it keeps its hexagonal or cubic shape. The cations are in one fixed quasi-random arrangement. Coordinations are Hoppe's effective ones, with their weighted bond lengths. The layered structure is the wurtzite's own cell, relaxed with each column's mean buckling held at zero, so it needn't be a minimum. Rock salt and zinc blende have a quasi-random arrangement of their own. Two cells' levels are lined up by the mean electrostatic potential at their N atoms. There is no vibrational, surface or interface energy.", "known_errors": ["The checks against measurements give mean differences, for r²SCAN+rVV10 unless another method is named. Our marks were set beforehand. A value's is in brackets, and changes between compositions or stresses have to be within 50% of their size, with 80% going the right way.", "The lattice constant a, against AlScN and GaScN films: 0.8% off on 13 values (mark 1%); the changes are 31% off; 9 of 9 go the right way. This met our marks.", "The ratio c/a, against AlScN, AlBN, GaScN and ZnMgO films: 0.9% off on 20 values (mark 1.5%); the changes are 33% off; 12 of 12 go the right way. This met our marks.", "The HSE06 gap, against AlScN, AlBN, AlYN and ZnMgO films: 12% off on 13 values (mark 10%); the changes are 39% off; 7 of 8 go the right way. This missed our marks.", "The dopant's share past which rock salt is lower than wurtzite, against where it first appears in films: 33% off on 4 values (mark 25%). This missed our marks. It's 49% against 35 to 40% in AlScN, 37% against 58% in ZnMgO, and 19% against 30% in AlCrN.", "Other dopants weren't checked, nor the effects of vacancies or strain.", "VASP's r²SCAN+rVV10 differs by 1% on 7 energies (of 339 meV per formula unit on average).", "In undoped crystals, on 33 energies (of 350 meV per formula unit on average), the differences from the RPA are 3% for r²SCAN+rVV10, 5% for r²SCAN, 9% for PBEsol, 6% for LDA and 4% for HSE06.", "A doped cell's stress-free phases are searched twice, the second time harder. So a lower form may remain.", "Another quasi-random arrangement of the dopants changed 36 energies between phases by 5% on average, and 27 meV per formula unit at most."], "energy_over_the_wurtzite_phase_meV_per_formula_unit": {"layered hexagonal (held flat)": {"r²SCAN+rVV10": 175.8, "r²SCAN": 186.3, "PBEsol": 137.9, "LDA": 132.5, "HSE06": 173.8, "methods_agree_on_the_sign": "yes"}, "rock salt": {"r²SCAN+rVV10": 253.0, "r²SCAN": 297.4, "PBEsol": 167.8, "LDA": 151.5, "HSE06": 255.5, "methods_agree_on_the_sign": "yes"}, "zinc blende": {"r²SCAN+rVV10": 69.3, "r²SCAN": 69.1, "PBEsol": 63.5, "LDA": 64.9, "HSE06": 73.3, "methods_agree_on_the_sign": "yes"}}, "lowest_of_these": {"r²SCAN+rVV10": "wurtzite", "r²SCAN": "wurtzite", "PBEsol": "wurtzite", "LDA": "wurtzite", "HSE06": "wurtzite"}, "changes": {"from": "AlN with Sc on 16.7% of the cation sites, stress-free", "the layered hexagonal (held flat) phase's energy over the wurtzite phase's, in meV per formula unit": {"r²SCAN+rVV10": 33.1, "r²SCAN": 33.0, "PBEsol": 32.6, "LDA": 34.5, "HSE06": 33.2, "methods_agree_on_the_sign": "yes"}, "the rock salt phase's energy over the wurtzite phase's, in meV per formula unit": {"r²SCAN+rVV10": 46.6, "r²SCAN": 47.3, "PBEsol": 49.4, "LDA": 51.9, "HSE06": 51.2, "methods_agree_on_the_sign": "yes"}, "the zinc blende phase's energy over the wurtzite phase's, in meV per formula unit": {"r²SCAN+rVV10": -6.8, "r²SCAN": -6.7, "PBEsol": -7.2, "LDA": -7.7, "HSE06": -7.0, "methods_agree_on_the_sign": "yes"}, "the wurtzite phase's gap, in eV": {"r²SCAN+rVV10": -0.14, "r²SCAN": -0.15, "PBEsol": -0.22, "LDA": -0.04, "HSE06": -0.28, "methods_agree_on_the_sign": "yes"}, "the wurtzite phase's last filled and first empty levels, in eV": {"HSE06": [0.11, -0.18]}}, "phases": {"wurtzite": {"search": "PET-MAD relaxed 51 starts, of which 51 kept this phase, and r²SCAN+rVV10 refined 2.", "r²SCAN+rVV10": {"a_A": 3.193, "c_A": 5.044, "c_over_a": 1.58, "mean_u": 0.3856, "least_and_most_buckling_of_a_column_A": [0.37, 0.65], "volume_per_cation_site_A3": 22.27, "by_element": {"Al": {"coordination": 4.0, "bond_A": 1.901, "bader_charge_e": 2.5}, "In": {"coordination": 4.0, "bond_A": 2.112, "bader_charge_e": 1.53}, "Sc": {"coordination": 4.0, "bond_A": 2.066, "bader_charge_e": 1.89}, "N": {"coordination": 3.8, "bond_A": 1.923, "bader_charge_e": -2.35}}}, "r²SCAN": {"a_A": 3.197, "c_A": 5.054}, "PBEsol": {"a_A": 3.2, "c_A": 5.045}, "LDA": {"a_A": 3.175, "c_A": 5.002}, "gap_eV": {"r²SCAN+rVV10": 4.12, "r²SCAN": 4.13, "PBEsol": 3.52, "LDA": 3.69, "HSE06": 4.88}}, "layered hexagonal (held flat)": {"r²SCAN+rVV10": {"a_A": 3.376, "c_A": 4.259, "c_over_a": 1.262, "mean_u": 0.5, "least_and_most_buckling_of_a_column_A": [0.0, 0.0], "volume_per_cation_site_A3": 21.03, "by_element": {"Al": {"coordination": 4.5, "bond_A": 1.965, "bader_charge_e": 2.52}, "In": {"coordination": 4.9, "bond_A": 2.127, "bader_charge_e": 1.66}, "Sc": {"coordination": 4.9, "bond_A": 2.094, "bader_charge_e": 1.88}, "N": {"coordination": 4.5, "bond_A": 1.987, "bader_charge_e": -2.38}}}, "r²SCAN": {"a_A": 3.38, "c_A": 4.267}, "PBEsol": {"a_A": 3.385, "c_A": 4.255}, "LDA": {"a_A": 3.359, "c_A": 4.214}, "gap_eV": {"r²SCAN+rVV10": 2.62, "r²SCAN": 2.64, "PBEsol": 2.21, "LDA": 2.17, "HSE06": 3.52}, "last_filled_and_first_empty_levels'_shifts_from_the_wurtzite_phase_eV": {"HSE06": [1.25, -0.11]}}, "rock salt": {"search": "PET-MAD relaxed 51 starts, of which 51 kept this phase, and r²SCAN+rVV10 refined 2.", "r²SCAN+rVV10": {"a_A": 4.158, "volume_per_cation_site_A3": 17.98, "by_element": {"Al": {"coordination": 5.9, "bond_A": 2.053, "bader_charge_e": 2.53}, "Sc": {"coordination": 5.9, "bond_A": 2.145, "bader_charge_e": 1.9}, "In": {"coordination": 5.9, "bond_A": 2.166, "bader_charge_e": 1.72}, "N": {"coordination": 5.8, "bond_A": 2.069, "bader_charge_e": -2.39}}}, "r²SCAN": {"a_A": 4.164}, "PBEsol": {"a_A": 4.163}, "LDA": {"a_A": 4.128}, "gap_eV": {"r²SCAN+rVV10": 2.64, "r²SCAN": 2.66, "PBEsol": 2.15, "LDA": 2.11, "HSE06": 3.5}, "last_filled_and_first_empty_levels'_shifts_from_the_wurtzite_phase_eV": {"HSE06": [0.97, -0.41]}}, "zinc blende": {"search": "PET-MAD relaxed 51 starts, of which 51 kept this phase, and r²SCAN+rVV10 refined 2.", "r²SCAN+rVV10": {"a_A": 4.473, "volume_per_cation_site_A3": 22.37, "by_element": {"Al": {"coordination": 4.0, "bond_A": 1.903, "bader_charge_e": 2.49}, "Sc": {"coordination": 4.0, "bond_A": 2.063, "bader_charge_e": 1.87}, "In": {"coordination": 4.0, "bond_A": 2.12, "bader_charge_e": 1.49}, "N": {"coordination": 3.9, "bond_A": 1.926, "bader_charge_e": -2.34}}}, "r²SCAN": {"a_A": 4.479}, "PBEsol": {"a_A": 4.479}, "LDA": {"a_A": 4.443}, "gap_eV": {"r²SCAN+rVV10": 3.53, "r²SCAN": 3.56, "PBEsol": 3.02, "LDA": 3.04, "HSE06": 4.26}, "last_filled_and_first_empty_levels'_shifts_from_the_wurtzite_phase_eV": {"HSE06": [-0.17, -0.79]}}}, "r²SCAN+rVV10_structure_of_the_wurtzite_phase": {"cell_A": [[9.58, 0.0, 0.0], [0.0, 11.062, 0.0], [0.0, 0.0, 10.088]], "fractional_positions": {"Al": "0.0021 0.0007 0.0006; 0.1653 0.2474 0.9993; 0.0008 0.1627 0.2502; 0.1652 0.4055 0.2500; 0.9964 0.9995 0.5004; 0.1610 0.2491 0.5005; 0.0002 0.1621 0.7500; 0.1665 0.4110 0.7528; 0.0065 0.4999 0.9988; 0.1645 0.7551 0.9963; 0.1629 0.9243 0.2481; 0.9990 0.4981 0.5073; 0.1609 0.7561 0.5074; 0.0004 0.6700 0.7510; 0.1633 0.9218 0.7535; 0.3303 0.0009 0.0020; 0.5001 0.2507 0.0030; 0.3325 0.1709 0.2477; 0.5022 0.4074 0.2508; 0.5042 0.2459 0.4974; 0.3317 0.1628 0.7516; 0.3309 0.4936 0.0088; 0.4974 0.7524 0.9979; 0.5021 0.9238 0.2513; 0.5065 0.7546 0.5046; 0.4982 0.9195 0.7500; 0.8340 0.2476 0.0027; 0.6666 0.1627 0.2534; 0.6714 0.9985 0.5022; 0.8340 0.2456 0.4993; 0.6666 0.1612 0.7469; 0.6622 0.5014 0.0038; 0.8380 0.7521 0.9935; 0.8347 0.9236 0.2525; 0.6707 0.5022 0.5014; 0.8327 0.7512 0.5093; 0.6693 0.6745 0.7524; 0.8388 0.9168 0.7482", "In": "0.0009 0.6704 0.2534; 0.8341 0.4141 0.7529", "Sc": "0.3317 0.0018 0.4922; 0.4998 0.4094 0.7478; 0.3319 0.6715 0.2404; 0.3309 0.4961 0.4860; 0.3320 0.6674 0.7470; 0.6679 0.0001 0.9936; 0.8346 0.4118 0.2439; 0.6661 0.6742 0.2455", "N": "0.9992 0.0027 0.1899; 0.1640 0.2442 0.1882; 0.9992 0.1633 0.4402; 0.1474 0.4082 0.4366; 0.0008 0.0008 0.6895; 0.1645 0.2462 0.6922; 0.9991 0.1664 0.9399; 0.1679 0.4122 0.9419; 0.0163 0.4924 0.1825; 0.1681 0.7702 0.1798; 0.9983 0.6654 0.4636; 0.1508 0.9132 0.4356; 0.0166 0.5067 0.6941; 0.1548 0.7616 0.6950; 0.0021 0.6652 0.9413; 0.1663 0.9210 0.9420; 0.3331 0.0052 0.1974; 0.5028 0.2442 0.1920; 0.3313 0.1828 0.4355; 0.5179 0.4086 0.4410; 0.3301 0.9991 0.6985; 0.4995 0.2308 0.6845; 0.3339 0.1672 0.9431; 0.4974 0.4166 0.9541; 0.3326 0.4825 0.2022; 0.4988 0.7687 0.1824; 0.3326 0.6830 0.4543; 0.5141 0.9143 0.4394; 0.3226 0.4906 0.6891; 0.5116 0.7594 0.6921; 0.3311 0.6618 0.9602; 0.4858 0.9131 0.9371; 0.6676 0.0019 0.1996; 0.8331 0.2328 0.1899; 0.6690 0.1628 0.4424; 0.8345 0.4151 0.4561; 0.6690 0.9965 0.6963; 0.8337 0.2322 0.6862; 0.6663 0.1805 0.9346; 0.8338 0.4177 0.9672; 0.6533 0.4970 0.1889; 0.8324 0.7692 0.1783; 0.6695 0.6683 0.4517; 0.8342 0.9150 0.4443; 0.6615 0.5165 0.6878; 0.8352 0.7520 0.6973; 0.6667 0.6685 0.9445; 0.8483 0.9134 0.9341"}}, "run_times": ["one phase's search with PET-MAD, and its r²SCAN+rVV10 relaxations in our DFT code, 6 runs (96 atoms): 112 to 182 s each on 8 vCPUs (AMD EPYC).", "one route's r²SCAN+rVV10 relaxations and elastic bands in our DFT code, with starts and steps from PET-MAD (96 atoms): 826 s on 8 vCPUs (AMD EPYC).", "r²SCAN+rVV10 single points in our DFT code, with a search for lower electronic states and Bader charges (96 atoms): 303 s on 16 vCPUs (AMD EPYC).", "the phases, bands and saddle relaxed again in r²SCAN, in our DFT code, with steps from PET-MAD (96 atoms): 281 s on 8 vCPUs (AMD EPYC).", "r²SCAN single points in our DFT code, with a search for lower electronic states (96 atoms): 191 s on 16 vCPUs (Intel Xeon).", "the phases, bands and saddle relaxed again in PBEsol, in our DFT code, with steps from PET-MAD (96 atoms): 400 s on 8 vCPUs (AMD EPYC).", "PBEsol single points in our DFT code, with a search for lower electronic states (96 atoms): 36 s on 16 vCPUs (AMD EPYC).", "the phases, bands and saddle relaxed again in LDA, in our DFT code, with steps from PET-MAD (96 atoms): 334 s on 8 vCPUs (AMD EPYC).", "LDA single points in our DFT code, with a search for lower electronic states (96 atoms): 28 s on 16 vCPUs (AMD EPYC).", "HSE06 single points in our DFT code, with a search for lower electronic states (96 atoms): 33 s on one H200."]}